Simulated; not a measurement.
{"formula": "Ba2PbCeO6", "space_group": "R-3", "property": "effective masses", "method": {"name": "r²SCAN without spin–orbit coupling or phonons, as the bare bands' conductivity masses, averaged over each edge's carriers at 300 K", "program": "The DFT code and BoltzTraP2 26.3.1"}, "notes": ["A carrier's mass is the harmonic mean over directions.", "The distance to the next band is the least at one k-point, among the states within 0.1 eV of the edge.", "A density-of-states mass gives the effective density of states at 300 K, and can lie under the conductivity mass where a band isn't parabolic.", "Spin–orbit coupling on its heavy atoms can change the masses markedly.", "Values are capped at 50 mₑ. A heavier mass is only rough, and the interpolation's noise can make it far too light.", "Coordinates of k are in the reciprocal axes of the conventional cell.", "The remaining notes are on the crystal's structure and ground state.", "The gap in r²SCAN is typically 20 to 30% too narrow, by our tests.", "With spin–orbit coupling a gap in r²SCAN is usually too narrow, so it needn't be nearer the real one than the gap without."], "caution": "Some of these results are doubtful; see the notes after them.", "values": {"electron_mass_mₑ": "over 50", "electron_masses_by_direction_mₑ": {"in the ab plane": "over 50", "along c": "over 50"}, "electron_density_of_states_mass_mₑ": 23, "effective_density_of_conduction_states_at_300_K_per_cm3": 2.8e+21, "conduction_bottom_at": "zone-boundary point k = (0, 0, 1.5)", "distance_to_the_next_conduction_band_eV": 0.04, "hole_mass_mₑ": 1.4, "hole_masses_by_direction_mₑ": {"in the ab plane": 1.5, "along c": 1.2}, "hole_density_of_states_mass_mₑ": 7.3, "effective_density_of_valence_states_at_300_K_per_cm3": 5e+20, "valence_top_at": "zone-boundary point k = (0, 0, 1.5)", "distance_to_the_next_valence_band_eV": 0.0}, "structure": {"cell": {"a": 6.175, "c": 14.948}, "sites": [["Ba", "6c", 0, 0, 0.249], ["Pb", "3a", 0, 0, 0], ["Ce", "3b", 0, 0, 0.5], ["O", "18f", 0.0046, 0.447, 0.7496]], "relaxed_in": "r²SCAN", "starting_structure": "a calculated one from the Materials Project"}, "ground_state": {"method": "r²SCAN", "program": "dft", "energy_above_hull_meV_per_atom": 0, "magnetic_order": "none"}, "notes_on_the_results": {"notes": ["Electrons, whose edge lies at the zone-boundary point k = (0, 0, 1.5): 100 mₑ in the ab plane and 55 along c, with a harmonic mean of 78. Their density-of-states mass, with all bands and valleys, is 23.1 mₑ. At the edge's own wavevector, the next band lies 0.05 eV higher. Among the states within 0.1 eV of the edge, that vertical distance falls to about 0.04 eV.", "Two bands meet at the valence top, to within 5 meV.", "The conduction band may be cerium's 4f, which r²SCAN misplaces.", "The remaining notes are on the crystal's structure and ground state.", "Learned potentials relaxed some other structures of this formula and put them higher, and DFT didn't calculate them, so one may still be lower."], "on_the_method": {"known_error": "We have no test on bands as narrow as its electrons', whose masses depend strongly on the functional, and whose real carriers often hop as small polarons."}}, "run_times": {"this_property": ["r²SCAN single point with band energies, 2 runs (10 atoms, 4×4×4 k-mesh): 14 s (bands at 73 k-points) and 16 s (bands at 60 k-points) on 4 vCPUs (Intel Xeon).", "r²SCAN single point with band energies, 4 runs (10 atoms, 4×4×4 k-mesh): from 8 s (bands at 268 k-points) to 15 s (bands at 320 k-points) on 16 vCPUs (AMD EPYC), summing to 40 s.", "BoltzTraP2, band interpolation and Boltzmann transport (10 atoms, 8 bands, 655 irreducible k-points): 34 s on 4 vCPUs (AMD EPYC).", "Together these used 15 vCPU-minutes."]}}